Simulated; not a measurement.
{"formula": "YbRuRhGe2", "space_group": "I-4m2", "property": "Mössbauer parameters", "of": {"nucleus": "99Ru"}, "method": {"name": "r²SCAN", "program": "dft", "known_error": "In our tests its isomer shifts missed 11 measured ones by 0.06 mm/s on average, of a range of 1.9."}, "notes": ["The parameters are for atoms at rest. Velocities are for the γ ray of 89.4 keV. The coupling is eQVzz, for the excited level's tabulated quadrupole moment Q of +231 mb (Stone, IAEA, INDC(NDS)-0833, 2021).", "The hyperfine field rests on the calculated magnetic order, leaves out its orbital and dipolar parts, which can be as large, and isn't given as a value. In our tests on two oxides, with parallel spins, it was 0.9 and 2.9 times the measured one.", "The isomer shift is against Ru metal, from the density at the nucleus by a straight line that is fitted to the measured shifts of 11 sites. Four of those are complex ions, which we calculated in salts of our own choice. We haven't compared this nucleus's calculated couplings with measured ones.", "Spin–orbit coupling is left out, which can move the gradients at and beside Yb. In our tests it moved some heavy elements' by next to nothing, and Bi's in Bi₂Se₃ by over half.", "The gradients are those of the magnetic state, whose order, uneven filling of the orbitals or slight distortion can give a site a gradient or an asymmetry that the structure's symmetry forbids.", "The remaining notes are on the crystal's structure and ground state.", "r²SCAN binds trivalent Yb too weakly, by about 0.6 eV for each Yb atom beyond its usual error, and divalent YbCl₂ by 0.4, in our tests against measurement. It also puts Yb's filled 4f levels too high, which narrows the gap of a compound of divalent Yb or closes it."], "caution": "The crystal's structure or ground state is in some doubt; see the notes after the results.", "values": {"sites": {"Ru": {"isomer_shift_mm_per_s": -0.48, "quadrupole_coupling_mm_per_s": 0.09, "Vzz_1e21_V_per_m2": 1.12, "asymmetry": 0, "Vzz_axis": "along c", "contact_hyperfine_field_T": null}}}, "structure": {"cell": {"a": 4.181, "c": 10.062}, "sites": [["Yb", "2a", 0, 0, 0], ["Ru", "2c", 0, 0.5, 0.25], ["Rh", "2d", 0, 0.5, 0.75], ["Ge", "4e", 0, 0, 0.3719]], "relaxed_in": "r²SCAN", "starting_structure": "a calculated one from the Open Quantum Materials Database"}, "ground_state": {"method": "r²SCAN", "program": "dft", "energy_above_hull_meV_per_atom": 0, "magnetic_order": "ferromagnetic", "kind_of_order_is_decided_in_this_method": false}, "notes_on_the_results": {"notes": ["At Ru the calculation gives a contact hyperfine field of −0.6 T, counted as positive along the crystal's net spin moment.", "By Löwdin's projections, Ru's d orbitals hold 7.51 electrons, and dxy + dx²−y² − (dxz + dyz)/2 − dz² is −0.17, with z along the axis of Vzz. These counts move charge from anions to cations, so they compare only between sites with like neighbours, and to about 0.03 electron. A positive imbalance makes Vzz more positive, but uneven p orbitals, which aren't counted, often outweigh it.", "The remaining notes are on the crystal's structure and ground state.", "The magnetic order is undecided, since the lowest states are too close to rank with confidence. DFT often gives a metal weak moments that the real one lacks, so this one's may not be real.", "Spin–orbit coupling takes the ground state's density of states at the Fermi level from 0.81 to 1.32 per eV per atom. So large a change may come from a sharp peak, and is then unreliable."]}, "run_times": {"this_property": ["r²SCAN single point with electric field gradients (5 atoms, 4,608 k-points, spin-polarised): 8.7 min on 16 vCPUs (Intel Xeon).", "r²SCAN single point with electric field gradients (5 atoms, 2,025 k-points, spin-polarised): 4.5 min on 4 vCPUs (Intel Xeon).", "r²SCAN single point (5 atoms, 1,152 k-points, spin-polarised): 2.8 min on 4 vCPUs (Intel Xeon).", "Together these used 2.8 vCPU-hours."]}}